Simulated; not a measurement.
{"formula": "Ac2ZrN2S2", "space_group": "I4/mmm", "property": "band gap", "method": {"name": "HSE06, without phonons or spin–orbit coupling, but for the values that name the coupling", "program": "dft", "known_error": "In our tests on 150 semiconductors to which it gave 1 to 4 eV, HSE06 missed the measured gap by 0.3 eV on average, and was up to about 1 eV too narrow in ionic ones."}, "notes": ["The change that spin–orbit coupling makes to the gap is from HSE06 made self-consistent with it.", "In our tests on 16 gaps under 4 eV, HSE06 with the coupling was 0.2 eV narrower than measured on average, and it can be 1 eV narrower in an ionic crystal."], "structure": {"cell": {"a": 4.342, "c": 15.209}, "sites": [["Ac", "4e", 0, 0, 0.3798], ["Zr", "2a", 0, 0, 0], ["N", "4c", 0, 0.5, 0], ["S", "4e", 0, 0, 0.1748]], "relaxed_in": "r²SCAN", "starting_structure": "a calculated one from the Alexandria database"}, "values": {"band_gap_eV": 1.9, "gap_type": "direct", "valence_top_at": "Γ", "conduction_bottom_at": "Γ", "least_direct_gap_eV": 1.9, "band_gap_with_spin_orbit_eV": 1.83, "least_direct_gap_with_spin_orbit_eV": 1.83}, "ground_state": {"method": "r²SCAN", "program": "dft", "energy_above_hull_meV_per_atom": 0, "band_gap_eV": 1.29, "band_gap_with_spin_orbit_eV": 1.22, "magnetic_order": "none"}, "run_times": {"this_property": ["HSE06 single point with band energies (7 atoms, 147 k-points, bands at 3 k-points): 19 s on 16 vCPUs (AMD EPYC).", "HSE06 single point (7 atoms, 32 k-points): 8 s on 16 vCPUs (AMD EPYC).", "HSE06+SOC single point (7 atoms, 32 k-points): 2.5 min on 16 vCPUs (AMD EPYC).", "Together these used 47 vCPU-minutes."]}}